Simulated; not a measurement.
{"formula": "Li2PtIn", "space_group": "F-43m", "property": "phonon-limited electrical resistivity", "method": {"name": "Harmonic phonons and their coupling to the electrons by linear response in r²SCAN, without spin–orbit coupling, and then the Boltzmann equation, whose result our own script scales to the converged plasma energy", "program": "dft", "known_error": "In our tests it gave 0.35 to 1.6 times the measured resistivities of 37 compounds, and typically 0.85 times."}, "notes": ["The mesh of phonons stands for a supercell 13 Å wide. The electrons' smearing of 0.4 eV, with which the phonons were calculated, can hide a weak charge-density wave. For the sums over the Fermi surface, the phonons and their coupling were interpolated onto a much denser mesh.", "The wire is a square one along an edge of the cubic cell, whose walls scatter every electron diffusely. Wires in other directions may differ: in our two tests on cubic metals, they gave up to 7% more in NiAl, and about twice as much in ReO₃.", "Spin–orbit coupling is left out, which may matter with Pt.", "In our tests on 20 superconductors, λ in r²SCAN was typically 1.5 times the value inferred from experiment."], "caution": "Some of these results are doubtful; see the notes after them.", "values": {"resistivity_300K_microohm_cm": 9.0, "resistivity_rise_300K_percent_per_K": 0.36, "resistivity_77K_microohm_cm": 1.7, "resistivity_of_8nm_wire_along_best_of_three_axes_300K_microohm_cm": 23, "current_weighted_mean_free_path_300K_nm": 11, "drude_lifetime_300K_fs": 10, "electronic_thermal_conductivity_by_wiedemann_franz_300K_W_per_m_K": 82, "plasma_energy_eV": 7.2, "root_mean_square_fermi_speed_1e6_m_per_s": 0.96, "states_of_both_spins_at_fermi_level_per_eV_per_atom": 0.34, "electron_phonon_coupling_lambda": 0.41, "transport_electron_phonon_coupling": 0.41, "phonon_energy_below_which_half_of_the_transport_coupling_lies_meV": 7.8, "phonon_energy_below_which_half_of_the_resistivity_at_77K_lies_meV": 6.2}, "structure": {"cell": {"a": 6.327}, "sites": [["Li", "4a", 0, 0, 0], ["Li", "4c", 0.25, 0.25, 0.25], ["Pt", "4b", 0.5, 0.5, 0.5], ["In", "4d", 0.75, 0.75, 0.75]], "relaxed_in": "r²SCAN", "starting_structure": "a calculated one from the Materials Project"}, "ground_state": {"method": "r²SCAN", "program": "dft", "energy_above_hull_meV_per_atom": 0, "magnetic_order": "none"}, "notes_on_the_results": {"notes": ["In μΩ cm, the resistivity is 1207 times the transport coupling, λ_tr, over the square of the plasma energy in eV, times 0.95 for how fully 300 K excites the phonons, and times 0.99 for the rest: the current favours the states that scatter least, and the bands change within kT of the Fermi level. The rise with temperature and the value at 77 K are by Ziman's formula, which at 77 K lay 10 to 80% above the full Boltzmann equation in our tests.", "The mean free path isn't scaled to the converged plasma energy, and its convergence with the mesh for the Fermi surface wasn't checked. With an eighth of the points on the mesh for the Fermi surface, the resistivity comes out within 1%, and the wire's differs by under 1%. The full mesh's density of states is within 3% of the converged one. The phonons' own mesh wasn't refined. The phonons were calculated directly at none of the wavevectors that would double the primitive cell, so an instability there could be missed."]}, "run_times": {"this_property": ["r²SCAN single point (4 atoms, 5×5×5 k-mesh): 5 s on 4 vCPUs (AMD EPYC).", "r²SCAN relaxation, 2 runs (4 atoms, 4 steps): 7 s (9×9×9 k-mesh) and 13 s (15×15×15 k-mesh) on 4 vCPUs (AMD EPYC).", "r²SCAN DFPT electron–phonon coupling with its ground state, Boltzmann resistivity and Eliashberg equations (4 atoms, 9×9×9 k-mesh, 3×3×3 q-mesh, 22×22×22 fine k- and q-mesh): 4.3 min on 16 vCPUs (AMD EPYC).", "Together these used 71 vCPU-minutes."]}}